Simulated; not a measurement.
{"subject": "A step of wet etching: the Si–N bond of Si(NH₂)₃–NHCH₃, attacked in water by H₃O⁺ (hydrolysis), with 3 further water molecules", "context": "The cluster is a free molecule that stands for one site of SiCN, with no lattice to hold it. The etchant is met in acid baths. Clusters and etchants are crossed systematically, so this needn't be a workable etch, and one step's rate isn't a film's etch rate.", "cluster_smiles": "C[NH:2][Si:1](N)(N)N", "etchant_smiles": "[OH3+:3]", "numbered_atoms": "1 is the centre, 2 leaves it, and 3 or an atom like it attacks. Protons on N, O, S and halogens are free to move, so the names are of the starting forms.", "total_charge": 1, "method": {"search": "A learned potential (OrbMol-v2), with a correction for the solvent that we fitted to DFT, searched at random for the complexes, intermediates and saddles, with protons passing directly or by way of the other molecules. It kept only paths on which the named etchant breaks the named bond, though a water may bind the centre too, and which leave the cluster's other bonds whole. So an attack by another of the molecules, on another bond or on a capping group may be faster. Most of that search ran on a quicker network that we taught to copy the potential, which then refined the lowest. All structures are closed shells, so no path by way of radicals, or of the solid's own electrons and holes, was searched.", "structures_and_vibrations": "B3LYP-D4 in PySCF, in a C-PCM continuum of water with SMD's radii (but at least 2 Å for metals), then converged the lowest candidates, followed each saddle downhill to both its ends by relaxations in short steps, and gave the vibrations, by differences of its forces. Its basis is def2-SVP on H to F, and def2-TZVP on heavier atoms without the main groups' f functions, with diffuse functions on N, chalcogens and halogens. Every structure, vibration and energy here is from DFT or beyond. ", "energies": "Final energies are single points by PySCF, in the def2-TZVPD basis with density fitting, in SMD's continuum of water at 25 °C, with SMD18's radii for Br and I and at least 2 Å for each metal. Elements past Kr have def2's scalar-relativistic core potentials, and there is no other relativity, no spin–orbit coupling and no counterpoise correction. The second continuum is C-PCM, with 1.2 times the van der Waals radii (1.32 Å for H, and at least 2.4 Å for metals) and no surface tensions. The values in a vacuum are on the same structures. There most ions with two or more negative charges don't bind their last electrons, which only the basis holds in. CCSD(T) is a composite estimate of its basis limit in a vacuum, with ωB97M-V's solvation energy added: Hartree–Fock in quadruple zeta, MP2's correlation extrapolated from triple and quadruple zeta (both by PySCF), and Psi4's DLPNO-CCSD(T) less its local MP2 in triple zeta, with its normal cut-offs, but for a tight one on pairs and looser ones on triples. The bases are jun-cc-pV(n+d)Z for H, B to F and Al to Cl, cc-pwCVnZ for the d block, and aug-cc-pwCVnZ less its highest diffuse shell for the heavier p block, with core potentials from Cu on. The d block's outer cores and the heavier p block's d shells are correlated, and other cores are frozen. On 14 small reactions of ours, the local approximation was 0.014 eV (0.6% of their mean size) from canonical CCSD(T) on average, and at most 0.04 eV (3%), and bound every complex a little too weakly.", "charges_and_bond_orders": "Charges, Wiberg's bond orders (both in intrinsic atomic orbitals) and frontier levels are ωB97M-V's in SMD. Atoms are numbered by their lines in that point's own structure, and angles are in degrees.", "free_energies": "A free energy adds to each method's energy the zero-point and thermal terms of a rigid rotor and harmonic oscillator, with Grimme's free-rotor entropy for soft modes, at 1 mol/L. Each state is the lowest arrangement that was found for it, with no symmetry number or entropy of conformers, so values are for one bond. Changes of conformer and of hydrogen bonds, the moves of protons away from an intermediate's centre or within the reactants' and products' complexes, and a metal's uptake of water are all taken to be fast.", "barriers_and_rates": "The barrier is the largest rise in free energy along the path, from the separate reactants, their complex, or any intermediate that is reached before that rise's top. B3LYP-D4, with estimated thermal terms, judges which minima off the path are so reached. But where such a minimum seemed deep enough to raise the barrier, and its way in lay within about 30 kJ/mol of that top, ωB97M-V at 25 °C settles it for all methods. Every method's barrier is along the path that is lowest by ωB97M-V, which needn't be its own lowest. Rates are Eyring's, with no tunnelling or recrossing. The continuum is that of pure water at 25 °C at every temperature, which is a rough stand-in for a hot or concentrated bath, and its own entropy is counted in the energy. Bringing molecules together costs a gas's entropy here, so a barrier from the separate reactants probably grows too fast with temperature, by roughly 15 kJ/mol in 100 K, and these rates give no reliable activation energy."}, "known_errors": "These calculations missed their check against measurements, in every method. On 31 measured rates of molecules in water, ωB97M-V's barriers are 13 kJ/mol (17%) off on average, which is over a hundredfold in rate. It orders 49 of 53 clearly different pairs of molecules' rates rightly, but its differences are about as far off as the measured ones are large. Against 19 etch rates of Si, Ge and their compounds, each taken as one site's barrier, it's 27 kJ/mol (30%) off, and orders only 16 of 21 clear pairs rightly, so it doesn't predict selectivities. Its 22 activation energies are 30 kJ/mol (51%) too low on average. No molecule tested an oxidation, fluoride's attack on Si, or any bond of Si or Ge but Si–O, and nothing tested HfO₂, ZrO₂, a low-k film or any III–V compound but AlN. For Si–N bonds, ωB97M-V's barriers are 38 kJ/mol (40%) too low on average against six etch rates of silicon nitride, and they wrongly make it faster than silica in dilute HF. Water's own path also runs in such a bath, so a barrier above water's doesn't mean that this etchant slows the step. In our own tests, three new searches in place of the one, with an earlier and less thorough way of following them up, moved 102 barriers by 4 kJ/mol (6%) on average, 13 of them by over 10, and by at most 26. Converging and vibrating the structures again in a triple-zeta basis on every atom moved 21 smaller cases' barriers by 1.2 kJ/mol (1.4%) on average, and by at most 4. The forces leave out the grid's response. Adding it, on a finer grid, moved 34 structures' free energies by 0.3 kJ/mol on average (0.4% of a typical barrier), and by at most 3.", "separate_reactants": {"about": "The zero of every level is the cluster alone at 1 mol/L, and the etchant together with its waters at 1 mol/L, each in the continuum.", "cluster": {"centre": "Si3", "centre's_charge": 1.72, "centre's_neighbours": [{"atoms": "Si3–N2", "group": "NH(C), which leaves", "length_ang": 1.722, "bond_order": 0.78, "charge": -0.88, "hydrogen_bonds_accepted": 0}, {"atoms": "Si3–N4", "group": "NH₂", "length_ang": 1.725, "bond_order": 0.8, "charge": -1.06, "hydrogen_bonds_accepted": 0, "angle_from_the_leaving_atom": 103}, {"atoms": "Si3–N5", "group": "NH₂", "length_ang": 1.723, "bond_order": 0.8, "charge": -1.06, "hydrogen_bonds_accepted": 0, "angle_from_the_leaving_atom": 105}, {"atoms": "Si3–N6", "group": "NH₂", "length_ang": 1.726, "bond_order": 0.79, "charge": -1.06, "hydrogen_bonds_accepted": 0, "angle_from_the_leaving_atom": 122}], "highest_filled_eV": -8.701, "lowest_empty_eV": 0.886}, "etchant_with_its_waters": {"molecules": "H₃O⁺ + 3 H₂O", "highest_filled_eV": -12.24, "imaginary_modes_counted_as_real_per_cm": ["30i"]}}, "mechanism": "associative: the centre takes a new group, and the bond breaks afterwards", "lowest_path_found": [{"point": "the reactants' complex", "molecules": "SiCH₁₁N₄⁺ + 4 H₂O", "free_energy_at_25_C_kJ_per_mol": {"ωB97M-V": -34.3, "PBE0-D3(BJ)": -43.1, "r²SCAN-D4": -39.4, "LC-ωPBE-D3(BJ)": -38.2, "ωB97M-V in C-PCM": -35.1}, "energy_without_thermal_terms_by_ωB97M-V_kJ_per_mol": -106.1, "centre": "Si3", "centre's_charge": 1.77, "centre's_neighbours": [{"atoms": "Si3–N2", "group": "NH₂(C), which leaves", "length_ang": 1.834, "bond_order": 0.56, "charge": -0.66, "hydrogen_bonds_accepted": 0}, {"atoms": "Si3–N4", "group": "NH₂", "length_ang": 1.718, "bond_order": 0.81, "charge": -1.01, "hydrogen_bonds_accepted": 1, "angle_from_the_leaving_atom": 103}, {"atoms": "Si3–N5", "group": "NH₂", "length_ang": 1.718, "bond_order": 0.81, "charge": -1.01, "hydrogen_bonds_accepted": 1, "angle_from_the_leaving_atom": 103}, {"atoms": "Si3–N6", "group": "NH₂", "length_ang": 1.682, "bond_order": 0.91, "charge": -1.04, "hydrogen_bonds_accepted": 0, "angle_from_the_leaving_atom": 112}]}, {"point": "saddle 1", "what": "Between the two ends of its descents, Si3–O8 forms.", "unstable_mode_per_cm": "113i", "that_mode_mostly_changes": ["Si3–O8"], "free_energy_at_25_C_kJ_per_mol": {"ωB97M-V": -12.3, "PBE0-D3(BJ)": -12.8, "r²SCAN-D4": -14.2, "LC-ωPBE-D3(BJ)": -11.9, "ωB97M-V in C-PCM": -13.3}, "energy_without_thermal_terms_by_ωB97M-V_kJ_per_mol": -93.9, "centre": "Si3", "centre's_charge": 1.74, "centre's_neighbours": [{"atoms": "Si3–N2", "group": "NH₂(C), which leaves", "length_ang": 1.915, "bond_order": 0.48, "charge": -0.62, "hydrogen_bonds_accepted": 0}, {"atoms": "Si3–N4", "group": "NH₂", "length_ang": 1.704, "bond_order": 0.83, "charge": -1.06, "hydrogen_bonds_accepted": 0, "angle_from_the_leaving_atom": 100}, {"atoms": "Si3–N5", "group": "NH₂", "length_ang": 1.722, "bond_order": 0.81, "charge": -1.0, "hydrogen_bonds_accepted": 1, "angle_from_the_leaving_atom": 95}, {"atoms": "Si3–N6", "group": "NH₂", "length_ang": 1.72, "bond_order": 0.82, "charge": -1.0, "hydrogen_bonds_accepted": 1, "angle_from_the_leaving_atom": 95}, {"atoms": "Si3–O8", "group": "OH₂", "length_ang": 2.364, "bond_order": 0.18, "charge": -0.75, "hydrogen_bonds_accepted": 0, "angle_from_the_leaving_atom": 171}]}, {"point": "intermediate 1", "what": "an adduct", "molecules": "SiCH₁₃N₄O⁺ + 3 H₂O", "free_energy_at_25_C_kJ_per_mol": {"ωB97M-V": -23.5, "PBE0-D3(BJ)": -27.1, "r²SCAN-D4": -31.1, "LC-ωPBE-D3(BJ)": -26.5, "ωB97M-V in C-PCM": -22.2}, "energy_without_thermal_terms_by_ωB97M-V_kJ_per_mol": -111.7, "centre": "Si3", "centre's_charge": 1.71, "centre's_neighbours": [{"atoms": "Si3–N2", "group": "NH₂(C), which leaves", "length_ang": 1.97, "bond_order": 0.45, "charge": -0.62, "hydrogen_bonds_accepted": 0}, {"atoms": "Si3–N4", "group": "NH₂", "length_ang": 1.746, "bond_order": 0.75, "charge": -1.01, "hydrogen_bonds_accepted": 1, "angle_from_the_leaving_atom": 92}, {"atoms": "Si3–N5", "group": "NH₂", "length_ang": 1.75, "bond_order": 0.75, "charge": -1.0, "hydrogen_bonds_accepted": 1, "angle_from_the_leaving_atom": 91}, {"atoms": "Si3–N6", "group": "NH₂", "length_ang": 1.715, "bond_order": 0.83, "charge": -1.04, "hydrogen_bonds_accepted": 0, "angle_from_the_leaving_atom": 91}, {"atoms": "Si3–O10", "group": "OH₂", "length_ang": 1.946, "bond_order": 0.38, "charge": -0.7, "hydrogen_bonds_accepted": 0, "angle_from_the_leaving_atom": 179}]}, {"point": "saddle 2", "what": "Between the two ends of its descents, H21 moves from O7 to O9, H25 moves from O8 to O7 and H27 moves from O9 to N5.", "unstable_mode_per_cm": "290i", "that_mode_mostly_changes": ["O9–H21", "O7–H21", "O8–H25"], "free_energy_at_25_C_kJ_per_mol": {"ωB97M-V": -9.6, "PBE0-D3(BJ)": -20.8, "r²SCAN-D4": -29.2, "LC-ωPBE-D3(BJ)": -15.7, "ωB97M-V in C-PCM": -9.1}, "energy_without_thermal_terms_by_ωB97M-V_kJ_per_mol": -93.9, "centre": "Si3", "centre's_charge": 1.72, "centre's_neighbours": [{"atoms": "Si3–N2", "group": "NH₂(C), which leaves", "length_ang": 2.057, "bond_order": 0.39, "charge": -0.62, "hydrogen_bonds_accepted": 0}, {"atoms": "Si3–N4", "group": "NH₂", "length_ang": 1.762, "bond_order": 0.72, "charge": -1.0, "hydrogen_bonds_accepted": 1, "angle_from_the_leaving_atom": 88}, {"atoms": "Si3–N5", "group": "NH₂", "length_ang": 1.771, "bond_order": 0.71, "charge": -0.99, "hydrogen_bonds_accepted": 1, "angle_from_the_leaving_atom": 88}, {"atoms": "Si3–N6", "group": "NH₂", "length_ang": 1.724, "bond_order": 0.82, "charge": -1.04, "hydrogen_bonds_accepted": 0, "angle_from_the_leaving_atom": 87}, {"atoms": "Si3–O8", "group": "OH", "length_ang": 1.793, "bond_order": 0.53, "charge": -0.85, "hydrogen_bonds_accepted": 1, "angle_from_the_leaving_atom": 178}], "other_changing_bonds": [{"atoms": "N5–H27", "length_ang": 1.725, "bond_order": 0.15}, {"atoms": "O7–H21", "length_ang": 1.119, "bond_order": 0.52}, {"atoms": "O7–H25", "length_ang": 1.061, "bond_order": 0.59}, {"atoms": "O8–H25", "length_ang": 1.445, "bond_order": 0.24}, {"atoms": "O9–H21", "length_ang": 1.335, "bond_order": 0.32}]}, {"point": "intermediate 2", "what": "an adduct", "molecules": "SiCH₁₃N₄O⁺ + 3 H₂O", "free_energy_at_25_C_kJ_per_mol": {"ωB97M-V": -96.7, "PBE0-D3(BJ)": -97.4, "r²SCAN-D4": -102.7, "LC-ωPBE-D3(BJ)": -99.5, "ωB97M-V in C-PCM": -99.6}, "energy_without_thermal_terms_by_ωB97M-V_kJ_per_mol": -185.6, "centre": "Si3", "centre's_charge": 1.73, "centre's_neighbours": [{"atoms": "Si3–N2", "group": "NH₂(C), which leaves", "length_ang": 1.984, "bond_order": 0.43, "charge": -0.61, "hydrogen_bonds_accepted": 0}, {"atoms": "Si3–N4", "group": "NH₂", "length_ang": 1.752, "bond_order": 0.73, "charge": -1.01, "hydrogen_bonds_accepted": 1, "angle_from_the_leaving_atom": 91}, {"atoms": "Si3–N5", "group": "NH₂", "length_ang": 1.717, "bond_order": 0.83, "charge": -1.04, "hydrogen_bonds_accepted": 0, "angle_from_the_leaving_atom": 89}, {"atoms": "Si3–N6", "group": "NH₃", "length_ang": 1.977, "bond_order": 0.45, "charge": -0.77, "hydrogen_bonds_accepted": 0, "angle_from_the_leaving_atom": 179}, {"atoms": "Si3–O8", "group": "OH", "length_ang": 1.66, "bond_order": 0.73, "charge": -0.94, "hydrogen_bonds_accepted": 0, "angle_from_the_leaving_atom": 87}]}, {"point": "saddle 3", "what": "Between the two ends of its descents, Si3–N2 breaks.", "unstable_mode_per_cm": "66i", "that_mode_mostly_changes": ["N2–Si3"], "free_energy_at_25_C_kJ_per_mol": {"ωB97M-V": -55.1, "PBE0-D3(BJ)": -56.7, "r²SCAN-D4": -59.9, "LC-ωPBE-D3(BJ)": -53.9, "ωB97M-V in C-PCM": -60.9}, "energy_without_thermal_terms_by_ωB97M-V_kJ_per_mol": -130.4, "centre": "Si3", "centre's_charge": 1.82, "centre's_neighbours": [{"atoms": "Si3–N2", "group": "NH₂(C), which leaves", "length_ang": 2.878, "bond_order": 0.09, "charge": -0.69, "hydrogen_bonds_accepted": 0}, {"atoms": "Si3–N4", "group": "NH₂", "length_ang": 1.684, "bond_order": 0.88, "charge": -1.04, "hydrogen_bonds_accepted": 0, "angle_from_the_leaving_atom": 76}, {"atoms": "Si3–N5", "group": "NH₂", "length_ang": 1.721, "bond_order": 0.79, "charge": -1.01, "hydrogen_bonds_accepted": 1, "angle_from_the_leaving_atom": 75}, {"atoms": "Si3–N6", "group": "NH₃", "length_ang": 1.849, "bond_order": 0.52, "charge": -0.78, "hydrogen_bonds_accepted": 0, "angle_from_the_leaving_atom": 75}, {"atoms": "Si3–O7", "group": "OH", "length_ang": 1.636, "bond_order": 0.78, "charge": -0.94, "hydrogen_bonds_accepted": 0, "angle_from_the_leaving_atom": 176}]}, {"point": "the products' complex", "molecules": "SiH₁₀N₃O₂⁺ + CH₅N + 2 H₂O", "free_energy_at_25_C_kJ_per_mol": {"ωB97M-V": -132.3, "PBE0-D3(BJ)": -136.0, "r²SCAN-D4": -144.9, "LC-ωPBE-D3(BJ)": -136.9, "ωB97M-V in C-PCM": -131.9}, "energy_without_thermal_terms_by_ωB97M-V_kJ_per_mol": -222.3, "centre": "Si3", "centre's_charge": 1.79, "centre's_neighbours": [{"atoms": "Si3–N2", "group": "NH₂(C), which leaves", "length_ang": 3.842, "bond_order": 0, "charge": -0.64, "hydrogen_bonds_accepted": 1}, {"atoms": "Si3–N4", "group": "NH₃", "length_ang": 1.966, "bond_order": 0.44, "charge": -0.76, "hydrogen_bonds_accepted": 0}, {"atoms": "Si3–N5", "group": "NH₃", "length_ang": 1.973, "bond_order": 0.44, "charge": -0.76, "hydrogen_bonds_accepted": 0}, {"atoms": "Si3–N6", "group": "NH₂", "length_ang": 1.738, "bond_order": 0.77, "charge": -1.02, "hydrogen_bonds_accepted": 1}, {"atoms": "Si3–O7", "group": "OH", "length_ang": 1.668, "bond_order": 0.72, "charge": -0.91, "hydrogen_bonds_accepted": 0}, {"atoms": "Si3–O9", "group": "OH", "length_ang": 1.645, "bond_order": 0.76, "charge": -0.93, "hydrogen_bonds_accepted": 1}]}], "another_path": {"mechanism": "associative: the centre takes a new group, and the bond breaks afterwards", "points": ["the reactants' complex", "saddle 1", "intermediate 1", {"point": "saddle 4", "what": "Between the two ends of its descents, H22 moves from O7 to O10.", "unstable_mode_per_cm": "515i", "that_mode_mostly_changes": ["O7–H22", "O10–H22"], "free_energy_at_25_C_kJ_per_mol": {"ωB97M-V": -7.7, "PBE0-D3(BJ)": -16.6, "r²SCAN-D4": -23.8, "LC-ωPBE-D3(BJ)": -12.1, "ωB97M-V in C-PCM": -8.5}, "energy_without_thermal_terms_by_ωB97M-V_kJ_per_mol": -91.7, "note": "By ωB97M-V, with the thermal terms, it lies under a neighbouring minimum, and so is no barrier from that side.", "centre": "Si3", "centre's_charge": 1.72, "centre's_neighbours": [{"atoms": "Si3–N2", "group": "NH₂(C), which leaves", "length_ang": 2.031, "bond_order": 0.41, "charge": -0.62, "hydrogen_bonds_accepted": 0}, {"atoms": "Si3–N4", "group": "NH₂", "length_ang": 1.761, "bond_order": 0.73, "charge": -1.0, "hydrogen_bonds_accepted": 1, "angle_from_the_leaving_atom": 89}, {"atoms": "Si3–N5", "group": "NH₂", "length_ang": 1.763, "bond_order": 0.73, "charge": -1.0, "hydrogen_bonds_accepted": 1, "angle_from_the_leaving_atom": 89}, {"atoms": "Si3–N6", "group": "NH₂", "length_ang": 1.723, "bond_order": 0.82, "charge": -1.05, "hydrogen_bonds_accepted": 0, "angle_from_the_leaving_atom": 89}, {"atoms": "Si3–O7", "group": "OH", "length_ang": 1.83, "bond_order": 0.48, "charge": -0.8, "hydrogen_bonds_accepted": 1, "angle_from_the_leaving_atom": 178}], "other_changing_bonds": [{"atoms": "O7–H22", "length_ang": 1.265, "bond_order": 0.37}, {"atoms": "O10–H22", "length_ang": 1.167, "bond_order": 0.47}]}, {"point": "intermediate 3", "what": "an adduct", "molecules": "SiCH₁₂N₄O + H₃O⁺ + 2 H₂O", "free_energy_at_25_C_kJ_per_mol": {"ωB97M-V": -0.8, "PBE0-D3(BJ)": -12.6, "r²SCAN-D4": -20.7, "LC-ωPBE-D3(BJ)": -5.5, "ωB97M-V in C-PCM": 0.3}, "energy_without_thermal_terms_by_ωB97M-V_kJ_per_mol": -91.0, "centre": "Si3", "centre's_charge": 1.72, "centre's_neighbours": [{"atoms": "Si3–N2", "group": "NH₂(C), which leaves", "length_ang": 2.129, "bond_order": 0.35, "charge": -0.62, "hydrogen_bonds_accepted": 0}, {"atoms": "Si3–N4", "group": "NH₂", "length_ang": 1.721, "bond_order": 0.83, "charge": -1.04, "hydrogen_bonds_accepted": 0, "angle_from_the_leaving_atom": 84}, {"atoms": "Si3–N5", "group": "NH₂", "length_ang": 1.817, "bond_order": 0.64, "charge": -0.98, "hydrogen_bonds_accepted": 1, "angle_from_the_leaving_atom": 177}, {"atoms": "Si3–N6", "group": "NH₂", "length_ang": 1.762, "bond_order": 0.73, "charge": -0.99, "hydrogen_bonds_accepted": 1, "angle_from_the_leaving_atom": 86}, {"atoms": "Si3–O7", "group": "OH", "length_ang": 1.714, "bond_order": 0.62, "charge": -0.86, "hydrogen_bonds_accepted": 1, "angle_from_the_leaving_atom": 86}]}, {"point": "saddle 5", "what": "Between the two ends of its descents, Si3–N2 breaks, H22 moves from O7 to N2 and H23 moves from O10 to O7.", "unstable_mode_per_cm": "97i", "that_mode_mostly_changes": ["N2–Si3"], "free_energy_at_25_C_kJ_per_mol": {"ωB97M-V": 0.5, "PBE0-D3(BJ)": -7.7, "r²SCAN-D4": -14.6, "LC-ωPBE-D3(BJ)": 0.3, "ωB97M-V in C-PCM": 0.0}, "energy_without_thermal_terms_by_ωB97M-V_kJ_per_mol": -82.5, "centre": "Si3", "centre's_charge": 1.76, "centre's_neighbours": [{"atoms": "Si3–N2", "group": "NH₂(C), which leaves", "length_ang": 2.564, "bond_order": 0.17, "charge": -0.66, "hydrogen_bonds_accepted": 0}, {"atoms": "Si3–N4", "group": "NH₂", "length_ang": 1.707, "bond_order": 0.85, "charge": -1.04, "hydrogen_bonds_accepted": 0, "angle_from_the_leaving_atom": 79}, {"atoms": "Si3–N5", "group": "NH₂", "length_ang": 1.77, "bond_order": 0.71, "charge": -1.0, "hydrogen_bonds_accepted": 1, "angle_from_the_leaving_atom": 176}, {"atoms": "Si3–N6", "group": "NH₂", "length_ang": 1.747, "bond_order": 0.74, "charge": -1.0, "hydrogen_bonds_accepted": 1, "angle_from_the_leaving_atom": 80}, {"atoms": "Si3–O7", "group": "OH", "length_ang": 1.69, "bond_order": 0.66, "charge": -0.85, "hydrogen_bonds_accepted": 1, "angle_from_the_leaving_atom": 80}]}, "the products' complex"]}, "net_reaction": {"about": "That bond's reaction with the neutral reagent, between separate molecules in the continuum with no explicit water, each at 1 mol/L but for water, which is pure. Against eight measured equilibria, ωB97M-V's net reactions are 28 kJ/mol (109%) too favourable for the four in which HF replaces a borate's OH, and 6 (47%) off on average for the rest.", "smiles": "CN[Si](N)(N)N + O >> CN + N[Si](N)(N)O", "free_energy_at_25_C_kJ_per_mol": {"ωB97M-V": -56.9, "PBE0-D3(BJ)": -54.3, "r²SCAN-D4": -59.4, "LC-ωPBE-D3(BJ)": -53.8, "CCSD(T)": -56.0, "ωB97M-V in C-PCM": -55.1}, "energy_without_thermal_terms_by_ωB97M-V_kJ_per_mol": -47.4}, "other_saddles_or_held_points": {"about": "These are the structures' own B3LYP-D4 energies, with no thermal terms, above the reactants' complex. None is on the paths above.", "list": [{"between": ["an adduct", "an adduct"], "is_a_saddle": true, "energy_kJ_per_mol": -10.9, "changing_bonds_ang": ["N–H 1.09", "O–H 1.16", "O–H 1.56", "O–H 1.27"]}, {"between": ["intermediate 2", "an adduct"], "is_a_saddle": true, "energy_kJ_per_mol": -8.3, "changing_bonds_ang": ["N–H 1.11", "O–H 1.51", "O–H 1.23", "O–H 1.20"]}, {"between": ["intermediate 3", "intermediate 2"], "is_a_saddle": true, "energy_kJ_per_mol": 37.9, "changing_bonds_ang": ["N–H 1.55", "O–H 1.06", "O–H 1.20", "O–H 1.23"]}, {"between": ["the reactants' complex", "an adduct"], "is_a_saddle": true, "energy_kJ_per_mol": 39.9, "changing_bonds_ang": ["Si–O 2.35"]}, {"between": ["an adduct", "an adduct"], "is_a_saddle": true, "energy_kJ_per_mol": 40.5, "changing_bonds_ang": ["O–H 1.43", "O–H 1.35", "O–H 1.11", "O–H 1.07"]}]}, "starts_in_the_search": 9257, "series": ["Si(NH₂)₃ bound to N, in which what changes is the group that leaves", "Si(NH₂)₃–NHCH₃ with each etchant"], "structures_ang": {"the separate cluster": ["C -0.129 0.070 -2.218", "N -0.787 -0.070 -0.924", "Si -0.016 -0.029 0.616", "N -1.343 -0.148 1.712", "N 1.010 1.353 0.548", "N 1.052 -1.277 1.146", "H -0.829 0.451 -2.980", "H 0.296 -0.878 -2.601", "H 0.699 0.791 -2.144", "H -1.630 -0.639 -0.977", "H -1.158 -0.276 2.704", "H -2.163 0.440 1.578", "H 1.666 1.537 1.304", "H 0.668 2.224 0.150", "H 0.682 -2.203 1.347", "H 1.982 -1.349 0.738"], "the reactants' complex": ["C 1.275 1.826 -0.062", "N 0.696 0.485 0.247", "Si -0.837 -0.036 -0.615", "N -0.332 -0.133 -2.254", "N -1.991 1.111 -0.064", "N -1.352 -1.563 -0.136", "O 2.687 -1.507 -0.176", "O 1.591 -2.213 -2.580", "O 0.252 0.308 3.050", "O -2.409 0.861 2.746", "H 1.537 1.883 -1.126", "H 0.548 2.611 0.181", "H 2.179 1.969 0.542", "H 1.437 -0.237 0.076", "H -1.054 -0.406 -2.924", "H 0.184 0.658 -2.644", "H -1.748 2.102 -0.122", "H -2.938 0.993 -0.428", "H -1.886 -1.721 0.715", "H -0.958 -2.421 -0.514", "H 2.387 -1.840 -1.059", "H -2.328 0.929 1.760", "H 3.570 -1.138 -0.331", "H 0.669 1.031 3.542", "H 0.876 -1.529 -2.506", "H 0.528 0.434 1.282", "H -0.718 0.508 3.065", "H 1.128 -3.065 -2.568", "H -2.992 0.102 2.900"], "saddle 1": ["C 0.386 -2.447 1.075", "N -0.875 -1.685 1.297", "Si -1.080 0.048 0.508", "N -2.634 0.446 1.083", "N 0.249 0.749 1.349", "N -0.958 -0.520 -1.111", "O 1.711 -0.239 -2.132", "O -0.981 2.157 -0.556", "O 2.864 0.238 0.341", "O 0.929 2.361 -2.466", "H 0.321 -3.422 1.575", "H 1.228 -1.879 1.487", "H 0.538 -2.593 -0.001", "H -1.028 -1.584 2.308", "H -2.754 1.232 1.719", "H -3.447 0.336 0.481", "H 0.288 1.767 1.360", "H 0.426 0.399 2.292", "H -1.204 -1.494 -1.290", "H 0.807 -0.436 -1.781", "H 1.952 0.391 0.703", "H 1.314 1.447 -2.411", "H 2.250 -0.143 -1.312", "H -1.827 2.381 -0.973", "H -0.291 2.278 -1.264", "H -1.669 -2.260 0.987", "H 3.181 -0.555 0.800", "H -1.348 0.068 -1.845", "H 1.652 2.959 -2.223"], "intermediate 1": ["C 0.737 2.429 0.924", "N 1.496 1.696 -0.125", "Si 0.882 -0.087 -0.691", "N 1.079 -0.744 0.915", "N -0.697 0.549 -1.096", "N 2.117 -0.181 -1.878", "O -2.608 0.960 0.925", "O -1.392 -1.192 2.187", "O -1.593 -2.941 0.142", "O 0.306 -1.868 -1.223", "H 1.259 3.361 1.181", "H 0.648 1.804 1.820", "H -0.265 2.665 0.550", "H 1.554 2.297 -0.955", "H 1.370 -1.721 0.946", "H 1.669 -0.226 1.565", "H -1.253 -0.028 -1.725", "H -0.710 1.502 -1.463", "H 2.826 0.534 -2.015", "H 2.369 -1.051 -2.338", "H -1.929 0.816 0.206", "H 0.136 -1.998 -2.170", "H -3.458 0.749 0.511", "H -1.640 -2.346 0.942", "H -1.947 -0.441 1.875", "H 2.469 1.600 0.187", "H -2.456 -2.863 -0.293", "H -0.494 -0.973 1.813", "H -0.474 -2.301 -0.714"], "saddle 2": ["C -0.882 -2.268 1.140", "N -0.881 -2.033 -0.324", "Si -0.153 -0.267 -1.088", "N -1.308 0.577 -0.059", "N 1.409 -0.656 -0.348", "N -0.553 -0.874 -2.651", "O 1.517 2.857 -0.071", "O 0.451 1.300 -1.714", "O 1.860 1.149 1.645", "O -0.657 1.034 2.604", "H 0.131 -2.131 1.539", "H -1.221 -3.289 1.367", "H -1.553 -1.551 1.626", "H -0.358 -2.790 -0.774", "H -1.840 -2.144 -0.668", "H -1.516 1.523 -0.378", "H 2.203 -0.333 -0.902", "H 1.596 -1.625 -0.092", "H -0.531 -0.280 -3.474", "H -0.983 -1.773 -2.846", "H 1.700 2.152 0.778", "H -0.914 0.874 1.645", "H 0.883 3.534 0.219", "H 1.059 1.228 -2.464", "H 1.038 2.253 -0.800", "H -2.199 0.107 0.098", "H 1.724 0.376 0.997", "H -1.035 1.897 2.828", "H 1.014 1.153 2.168"], "intermediate 2": ["C -1.476 -0.687 2.481", "N -0.042 -0.999 2.252", "Si 0.824 -0.388 0.574", "N 0.394 1.275 0.920", "N 2.293 -1.113 1.089", "N 1.692 0.200 -1.102", "O -0.577 -1.261 -2.986", "O -0.308 -1.286 -0.244", "O -1.909 1.933 -0.506", "O -0.478 1.452 -2.766", "H -1.820 -1.154 3.414", "H -1.612 0.399 2.553", "H -2.064 -1.069 1.639", "H 0.498 -0.660 3.056", "H 0.223 1.530 1.893", "H 0.988 1.998 0.515", "H 3.156 -1.081 0.555", "H 2.424 -1.583 1.979", "H 2.027 -0.594 -1.658", "H 2.508 0.796 -0.932", "H 1.055 0.734 -1.715", "H -0.641 -0.279 -3.072", "H -1.453 -1.597 -3.227", "H 0.068 -2.018 2.275", "H -0.360 -1.282 -1.228", "H -2.584 1.252 -0.365", "H -1.138 1.660 0.072", "H -1.086 1.694 -2.019", "H -0.602 2.128 -3.449"], "saddle 3": ["C -2.197 2.366 1.403", "N -2.043 0.928 1.152", "Si -0.527 -0.009 -1.107", "N -1.715 0.962 -1.801", "N -0.849 -1.420 -0.176", "N 0.660 0.998 -0.110", "O 0.399 -0.458 -2.379", "O 2.654 -1.841 -1.918", "O 1.024 -2.020 1.866", "O 2.920 -0.666 0.527", "H -2.896 2.603 2.225", "H -1.219 2.808 1.655", "H -2.561 2.865 0.492", "H -1.735 0.457 2.007", "H -2.504 1.372 -1.316", "H -1.725 1.127 -2.805", "H -0.835 -2.282 -0.727", "H 0.357 -1.835 1.151", "H 0.922 1.860 -0.603", "H 1.545 0.485 0.099", "H 1.233 -0.983 -2.238", "H 2.911 -1.444 -1.051", "H 0.257 1.281 0.788", "H 3.371 -1.614 -2.529", "H -1.678 -1.425 0.415", "H 3.714 -0.423 1.027", "H 1.108 -2.985 1.890", "H 2.361 -1.224 1.131", "H -2.954 0.519 0.932"], "the products' complex": ["C 0.048 3.102 1.928", "N -0.880 2.005 1.622", "Si 1.001 -0.526 -0.572", "N 1.360 -0.396 1.356", "N 0.666 -0.666 -2.512", "N 0.518 -2.185 -0.375", "O 2.598 -0.101 -0.800", "O -2.651 0.021 -1.514", "O -0.121 0.675 -0.527", "O -2.315 -2.353 -0.030", "H 1.039 2.688 2.171", "H -0.281 3.729 2.775", "H 0.160 3.745 1.042", "H 2.950 -0.042 -1.698", "H 0.542 -0.602 1.938", "H 2.102 -1.040 1.653", "H -0.311 -0.919 -2.699", "H 1.248 -1.357 -2.998", "H -1.328 -2.313 -0.137", "H 0.828 -2.693 0.452", "H -1.009 1.407 2.442", "H 1.680 0.542 1.618", "H 0.577 -2.810 -1.178", "H -2.691 -0.845 -1.053", "H 0.818 0.232 -2.983", "H -2.575 -3.195 -0.435", "H -1.773 0.362 -1.234", "H -0.394 1.159 0.348", "H -1.807 2.377 1.400"], "saddle 4": ["C -0.906 0.425 -2.649", "N -1.789 0.080 -1.507", "Si -0.983 -0.208 0.335", "N -0.377 1.445 0.312", "N 0.009 -1.502 -0.335", "N -2.556 -0.582 0.933", "O -0.210 -0.408 1.981", "O 2.305 2.078 0.586", "O 2.770 -1.345 -0.201", "O 2.202 -0.107 2.049", "H -0.362 1.352 -2.430", "H -1.498 0.564 -3.564", "H -0.179 -0.380 -2.811", "H -2.317 -0.764 -1.751", "H -0.778 2.079 -0.377", "H -0.481 1.892 1.224", "H 0.122 -2.277 0.320", "H -0.281 -1.907 -1.224", "H -3.410 -0.504 0.389", "H -2.751 -0.586 1.930", "H -2.501 0.812 -1.415", "H 1.046 -0.263 2.047", "H -0.445 -1.217 2.461", "H 2.296 2.967 0.974", "H 1.348 1.878 0.359", "H 3.062 -2.269 -0.219", "H 1.783 -1.375 -0.384", "H 2.339 0.813 1.665", "H 2.540 -0.693 1.303"], "intermediate 3": ["C 2.643 0.112 -0.601", "N 2.102 0.015 0.773", "Si 0.002 -0.070 1.113", "N 0.445 -0.179 2.772", "N -1.799 -0.185 1.319", "N -0.068 1.430 0.192", "O 0.017 -1.504 0.174", "O -0.199 1.012 -2.539", "O -3.285 -0.470 -0.866", "O -1.244 -1.271 -2.079", "H 3.742 0.066 -0.595", "H 2.329 1.061 -1.053", "H 2.255 -0.713 -1.212", "H 2.458 0.805 1.319", "H 1.381 -0.135 3.161", "H -0.265 -0.238 3.497", "H -2.074 -1.034 1.819", "H -2.182 0.591 1.864", "H 0.709 2.083 0.286", "H -0.933 1.956 0.314", "H 2.509 -0.810 1.225", "H 0.853 -1.979 0.071", "H -0.715 -1.482 -1.233", "H -0.095 1.200 -1.551", "H 0.702 0.989 -2.895", "H -2.732 -0.292 -0.001", "H -3.578 0.399 -1.182", "H -0.807 -0.397 -2.409", "H -2.170 -0.959 -1.684"], "saddle 5": ["C 2.796 0.297 -0.520", "N 2.281 0.054 0.835", "Si -0.250 -0.201 1.158", "N 0.299 -0.463 2.753", "N -2.005 -0.405 1.252", "N -0.187 1.372 0.400", "O 0.031 -1.474 0.082", "O -0.156 1.263 -2.360", "O -3.278 -0.636 -1.152", "O -1.054 -1.107 -2.261", "H 2.465 -0.508 -1.192", "H 3.898 0.352 -0.561", "H 2.390 1.244 -0.904", "H 2.567 0.816 1.454", "H 1.244 -0.319 3.092", "H -0.374 -0.557 3.509", "H -2.292 -1.297 1.659", "H -2.482 0.325 1.786", "H 0.616 1.956 0.625", "H -1.031 1.928 0.548", "H 2.718 -0.785 1.223", "H 0.940 -1.799 0.022", "H -0.582 -1.376 -1.402", "H -0.113 1.341 -1.353", "H 0.761 1.336 -2.666", "H -2.848 -0.484 -0.242", "H -3.660 0.218 -1.411", "H -0.666 -0.162 -2.443", "H -2.027 -0.929 -1.933"]}, "run_times": ["search by a learned potential (OrbMol-v2) plus a model of solvation (29 atoms): 887 s on 32 vCPUs (AMD EPYC).", "convergence of saddles, with the descents to their ends, by B3LYP-D4 in C-PCM water, in PySCF, 10 runs (29 atoms): 319 to 991 s each on 8 vCPUs (AMD EPYC, Intel Xeon).", "relaxation of the lowest candidates by B3LYP-D4 in C-PCM water, in PySCF, 5 runs (29 atoms): 330 to 465 s each on 8 vCPUs (AMD EPYC, Intel Xeon).", "vibrations by B3LYP-D4 in C-PCM water, in PySCF, 11 runs (16 to 29 atoms): 132 to 1,134 s each on 16 vCPUs (AMD EPYC, Intel Xeon).", "def2-TZVPD single points in PySCF, in four functionals in SMD water, and in ωB97M-V also in C-PCM and a vacuum, 19 runs (3 to 29 atoms): 18 to 1,247 s each on 4 vCPUs (AMD EPYC, Intel Xeon).", "search by a learned potential (OrbMol-v2) plus a model of solvation, 3 runs (12 to 16 atoms): 99 to 310 s each on 16 vCPUs (AMD EPYC).", "relaxation of the lowest candidates by B3LYP-D4 in C-PCM water, in PySCF, 5 runs (3 to 16 atoms): 12 to 153 s each on 4 vCPUs (AMD EPYC).", "vibrations by B3LYP-D4 in C-PCM water, in PySCF, 4 runs (3 to 13 atoms): 7 to 191 s each on 4 vCPUs (AMD EPYC, Intel Xeon).", "search by a learned potential (OrbMol-v2) plus a model of solvation, 2 runs (3 to 7 atoms): 10 to 16 s each on 4 vCPUs (AMD EPYC)."]}